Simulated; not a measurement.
{"formula": "PbTiO3", "space_group": "P2_1/m", "property": "effective masses", "method": {"name": "r²SCAN without spin–orbit coupling or phonons, as the bare bands' conductivity masses, averaged over each edge's carriers at 300 K", "program": "The DFT code and BoltzTraP2 26.3.1", "known_error": "Without spin–orbit coupling, masses in compounds of Tl, Pb, Bi, Po or At can be far off, and in our tests on two lead chalcogenides were about four times the measured ones or more."}, "notes": ["A carrier's mass is the harmonic mean over directions.", "The distance to the next band is the least at one k-point, among the states within 0.1 eV of the edge.", "Spin–orbit coupling on its heavy atoms can change the masses markedly.", "Coordinates of k are in the reciprocal axes of the conventional cell.", "The remaining notes are on the crystal's structure and ground state.", "In a wide-gap oxide of Ti, V, Nb, Ta, Mo or W, the gap in r²SCAN is typically 0 to 15% below the measured edge of absorption, by our tests.", "With spin–orbit coupling a gap in r²SCAN is usually too narrow, so it needn't be nearer the real one than the gap without."], "caution": "The crystal's structure or ground state is in some doubt; see the notes after the results.", "structure": {"cell": {"a": 6.2, "b": 3.839, "c": 6.677, "beta": 106.03}, "sites": [["Pb", "2e", 0.0757, 0.25, 0.2832], ["Ti", "2e", 0.4552, 0.25, 0.8094], ["O", "2e", 0.1678, 0.25, 0.6315], ["O", "2e", 0.5461, 0.25, 0.1196], ["O", "2e", 0.6721, 0.25, 0.687]], "relaxed_in": "r²SCAN", "starting_structure": "a calculated one from the Alexandria database"}, "values": {"electron_mass_mₑ": 1.9, "electron_masses_by_direction_mₑ": {"along b": 1.1, "at 17° from the normal to the bc plane": 2.4, "at 17° from c": 3.7}, "electron_density_of_states_mass_mₑ": 2.9, "effective_density_of_conduction_states_at_300_K_per_cm3": 1.3e+20, "conduction_bottom_at": "zone-boundary point k = (0.5, 0, 0)", "distance_to_the_next_conduction_band_eV": 0.0, "hole_mass_mₑ": 2.5, "hole_masses_by_direction_mₑ": {"at 14° from [10−1]": 1.6, "along b": 3.1, "at 19° from [101]": 4.1}, "hole_density_of_states_mass_mₑ": 2.8, "effective_density_of_valence_states_at_300_K_per_cm3": 1.2e+20, "valence_top_at": "zone-boundary point k = (0.5, 0, 0)", "distance_to_the_next_valence_band_eV": 0.67}, "ground_state": {"method": "r²SCAN", "program": "dft", "energy_above_hull_meV_per_atom": 19, "magnetic_order": "none"}, "notes_on_the_results": {"notes": ["The remaining notes are on the crystal's structure and ground state.", "The crystal lies 19 meV per atom above another structure of this formula, a measured one (COD 2107521) in space group P4mm."]}, "run_times": {"this_property": ["r²SCAN single point with band energies (10 atoms, 60 k-points, bands at 100 k-points): 12 s on 4 vCPUs (AMD EPYC).", "r²SCAN single point with band energies, 4 runs (10 atoms, 60 k-points): from 8 s to 11 s (both of those: bands at 320 k-points) on 16 vCPUs (AMD EPYC), summing to 39 s.", "BoltzTraP2, band interpolation and Boltzmann transport (10 atoms, 5 bands, 608 irreducible k-points): 12 s on 4 vCPUs (Intel Xeon).", "Together these used 12 vCPU-minutes."]}}